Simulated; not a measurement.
{"formula": "Ba2PdH4", "space_group": "Pnma", "property": "electric field gradients and quadrupole couplings", "method": {"name": "r²SCAN", "program": "dft", "known_error": "In our tests on 74 crystals, 83 quadrupole couplings of various elements lay typically 10% from the measured ones, and within 25% four times in five, though small ones can be far off."}, "notes": ["The gradients are for atoms at rest. Vzz is the tensor's principal value of largest size. A coupling is the size of eQVzz/h, for the isotope's tabulated quadrupole moment Q (Stone, IAEA, INDC(NDS)-0833, 2021). A site's number counts its element's sites in the structure's order.", "Our tests had no ²H.", "The remaining notes are on the crystal's structure and ground state.", "The gap in r²SCAN is typically 20 to 30% too narrow, by our tests."], "caution": "Some of these results are doubtful; see the notes after them.", "values": {"sites": {"Ba1": {"Vzz_1e21_V_per_m2": 2.77, "asymmetry": 0.85, "Vzz_axis": "at 33° to the line to its nearest atom, an H", "isotope": "137Ba", "quadrupole_coupling_size_MHz": 15.8, "highest_NQR_line_MHz": 8.79}, "Ba2": {"Vzz_1e21_V_per_m2": 3.97, "asymmetry": 0.78, "Vzz_axis": "at 85° to the line to its nearest atom, an H", "isotope": "137Ba", "quadrupole_coupling_size_MHz": 22.7, "highest_NQR_line_MHz": 12.4}, "Pd": {"Vzz_1e21_V_per_m2": null}, "H1": {"Vzz_1e21_V_per_m2": 0.53, "asymmetry": 0.12, "isotope": "2H", "quadrupole_coupling_size_MHz": 0.037, "highest_NQR_line_MHz": 0.029}, "H2": {"Vzz_1e21_V_per_m2": 0.52, "asymmetry": 0.01, "isotope": "2H", "quadrupole_coupling_size_MHz": 0.036, "highest_NQR_line_MHz": 0.027}, "H3": {"Vzz_1e21_V_per_m2": 0.55, "asymmetry": 0.11, "isotope": "2H", "quadrupole_coupling_size_MHz": 0.038, "highest_NQR_line_MHz": 0.029}}}, "structure": {"cell": {"a": 8.052, "b": 5.775, "c": 10.183}, "sites": [["Ba", "4c", 0.0131, 0.25, 0.1668], ["Ba", "4c", 0.3539, 0.25, 0.9034], ["Pd", "4c", 0.259, 0.25, 0.5804], ["H", "4c", 0.1715, 0.25, 0.4196], ["H", "4c", 0.4764, 0.25, 0.6112], ["H", "8d", 0.1787, 0.5048, 0.6561]], "relaxed_in": "r²SCAN", "starting_structure": "a calculated one from the Materials Project"}, "ground_state": {"method": "r²SCAN", "program": "dft", "energy_above_hull_meV_per_atom": 0, "magnetic_order": "none"}, "notes_on_the_results": {"notes": ["In 10²¹ V/m², Vzz comes out as +3.41 (asymmetry 0.79) at Pd. That isn't given as a value, since it's what is left of large parts that cancel, on which our codes have disagreed.", "Where the asymmetry is near 1, Vzz's sign and axis say little."]}, "run_times": {"this_property": ["r²SCAN single point with electric field gradients (28 atoms, 90 k-points): 12 s on 16 vCPUs (AMD EPYC)."]}}